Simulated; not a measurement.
{"formula": "Y3NiAg", "space_group": "C2/m", "property": "orbital make-up of the electronic states", "method": {"name": "r²SCAN, with Löwdin's projections of the states", "program": "our DFT code", "known_error": "In our tests on 61 crystals, our DFT code and VASP agreed within 0.05 eV on a centre and 1 point on a share nine times in ten, but another choice of orbitals often changes a share by 10 to 60% of itself, and typically moves a centre by 0.1 eV, or by 0.3 for an early metal's d and 0.7 for a metal's p."}, "notes": ["Our DFT code projects the states on free atoms' orbitals, made orthogonal by Löwdin's method, and our own script averages over energy, so counts and shares are approximate.", "A shell's centre is the mean energy of the middle 80% of its filled states, over all its element's atoms, and its marks are the means around their 10% and 90% points. Its count includes its share of the bonds, so a formally empty shell has one too.", "Energies are from the Fermi level, and states are counted down to −12 eV, or −17 for Y 4d. A shell may have gaps between its marks, so its centre is a mean and needn't be a level. Weight in a distant band can pull a mark far out, and the centre too.", "Densities of states are of both spins, and are converged to about 5%, except beside narrow peaks and in dips. Those at the Fermi level are averaged over about 0.1 eV, so beside a steep edge they take in its tail.", "The rest of the states lies in shells that aren't named, such as most elements' outer s, or in no orbital, as between the atoms. Most metals' empty p shells aren't projected on, so their neighbours' counts and shares take in part of that weight.", "The d shell of Y is wide enough to take in part of the neighbours' states, so its weight in the filled states and at the Fermi level can be too high."], "caution": "The crystal's structure or ground state is in some doubt; see the notes after the results.", "values": {"filled_shells": {"Y 4d": {"electrons_per_atom": 2.1, "centre_eV": -1.51, "lower_mark_eV": -3.7, "upper_mark_eV": -0.2}, "Ni 3d": {"electrons_per_atom": 8.9, "centre_eV": -2.11, "lower_mark_eV": -2.7, "upper_mark_eV": -1.3}, "Ag 4d": {"electrons_per_atom": 9.8, "centre_eV": -5.15, "lower_mark_eV": -5.7, "upper_mark_eV": -4.7}}, "states_at_the_fermi_level_per_eV_per_atom": 0.87, "mean_states_per_eV_per_atom_in_ranges_from_the_fermi_level": {"−1.5 to 0 eV": 0.72, "−0.3 to 0 eV": 0.95, "0 to 0.3 eV": 0.94, "0 to 1.5 eV": 1.03}, "shares_at_the_fermi_level_percent": {"Y 4d": 72, "Ni 3d": 7, "Ag 4d": 1, "the rest": 19}, "states_at_the_fermi_level_per_eV_per_atom_of_its_element": {"Y 4d": 1.05, "Ni 3d": 0.32, "Ag 4d": 0.054}}, "structure": {"cell": {"a": 10.175, "b": 6.471, "c": 8.458, "beta": 117.22}, "sites": [["Y", "4i", 0.0327, 0, 0.2271], ["Y", "4i", 0.2891, 0, 0.6835], ["Y", "4i", 0.3199, 0, 0.126], ["Ni", "4g", 0, 0.3072, 0], ["Ag", "4h", 0, 0.286, 0.5]], "relaxed_in": "r²SCAN", "starting_structure": "a calculated one from the Alexandria database"}, "ground_state": {"method": "r²SCAN", "program": "our DFT code", "energy_above_hull_meV_per_atom": 64, "magnetic_order": "ferromagnetic", "kind_of_order_is_decided_in_this_method": false}, "notes_on_the_results": {"notes": ["Within 1.5 eV of the Fermi level the density of states, per eV and atom and averaged over about 0.1 eV, is highest (1.24) at +0.85 eV. Within 1.5 eV of the Fermi level it is lowest (0.51) at −1.25 eV.", "The remaining notes are on the crystal's structure and ground state.", "The magnetic order is undecided, since a rougher run with opposed spins, which are slight within the atomic spheres, ended near or below parallel spins and wasn't followed up. DFT often gives a metal weak moments that the real one lacks, so this one's may not be real."]}, "run_times": {"this_property": ["Our DFT code, r²SCAN single point with density of states (10 atoms, 7×7×7 k-mesh, 13×13×13 k-mesh for the density of states, spin-polarised): 3.3 min on 16 vCPUs (AMD EPYC)."]}}